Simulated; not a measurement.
{"material": "amorphous ZnSnO₃", "defect": "Mg in place of Zn", "method": "These results are calculated by density functional theory, in the hybrid HSE06 unless a key names another functional. The film is modelled by 6 periodic cells, with no surface, which were chosen from 8 for a low energy and a wide gap. First the learned potential PET-MAD-S 1.6 quenched them from the melt at about 60 K/ps, with springs to keep hot anions from pairing. r²SCAN then aged each by keeping whichever of over 100 local disturbances lowered it, and r²SCAN+rVV10 relaxed it to zero stress. Plain r²SCAN then relaxed its atoms once more. Each site is a random Zn atom of a cell. The film only relaxes about the defect, and isn't melted or annealed with it, so an impurity that was there during growth may be bonded otherwise. Our plane-wave PAW DFT code relaxed each charge at fixed volume and spin, first in r²SCAN (500 eV) from distorted starts and from the neighbouring charges' structures, and then in HSE06 (450 eV) from the best of those, at the k-point (¼, ¼, ¼), with Γ too for the band edges. Spin–orbit coupling and zero-point motion are left out. Charged cells have Kumagai and Oba's correction, and vertical levels that of Gake et al., both in our own code, with the film's dielectric constants from perturbation theory in r²SCAN, at Γ in one to three of its cells.", "known_error": "In our tests, mostly on vacancies, H and main-group guests in oxides and nitrides, a site's thermodynamic level in HSE06 moved by 0.05 eV in VASP at the same structures (root mean square), by 0.2 in a cell four times as large, and by 0.2 with 60% more starts, which moved a mean of six sites by 0.1. Most hardly moved, and a few by 1 eV or more. Those starts moved HSE06's vertical levels by 0.4 eV, and formation energies in both HSE06 and r²SCAN by 0.2, apart from two sites in Si₃N₄. Where we compared them, HSE06's gaps of such cells lay from about 1.5 eV under measured ones (SiO₂ and AlN) to about 1 over (Nb₂O₅), so whether a level near an edge is in a real film's gap isn't settled.", "check_against_measurements": "In HSE06, eleven vertical levels in amorphous oxides were 0.9 eV from measured absorption, photoemission and detrapping energies (root mean square), which misses our bar of 0.6, though an absorption also has the attraction that these leave out. The error in a change was 1.2 eV, against 2.1 for predicting none. HSE06's thermodynamic levels in two silicate glasses failed against redox potentials in melts: under 80% of pairs were in order, and changes were worse than predicting none. A melt compensates each charge and these cells don't, and the errors follow the defect's charge, by about 1 eV for each unit.", "definitions": "A level is the Fermi level at which two relaxed charges are equal in energy, whatever barrier lies between them. A vertical level keeps the atoms of its first charge, and has no attraction between electron and hole. Each method's edges are its own highest filled and lowest empty levels of the same cell with nothing added. They can be tail states, and they and the film's own traps can lie on the miscoordinated atoms that a fast quench leaves. U is the level at which a charge gains an electron less that at which it loses one. It is given only at sites where every carrier is on or beside the defect, and the spin on the Mg changes in both steps with no bond between anions made or broken, so its mean needn't be the difference of the mean levels. A carrier counts as spread if under about half of it lies in a sphere of 15 atoms' volume. So small a cell can't hold a shallow, hydrogen-like state. A state with no unpaired electron is spin-restricted. Each method has its own state of each charge, which is the lowest that it found, except that one with a spread carrier has to be 0.7 eV lower to count, and one with a carrier trapped elsewhere 0.5 eV. Charges that weren't tried can be lower, as the film itself can trap further carriers. A bond is any contact within 0.45 Å of the covalent radii's sum that no third atom bridges at over 80°. Formation energies have the Fermi level at the method's own valence edge, and exchange atoms with hcp Mg and hcp Zn. They leave out what the glass itself gained, where undoing the defect shows a gain. If the Mg held all the change, its formal valence would be the charge plus 2. An atom's spin or share is that in its Voronoi cell.", "charges_tried": ["+1", "0", "−1"], "site": "6 of 6", "place_angstrom": [6.7, 2.13, 8.45], "bonds_of_the_Zn_that_was_there_in_r2scan": "O at 1.90, O at 1.92, O at 2.00, O at 2.06 Å", "the_host_cells_atoms_by_number_of_bonds_in_r2scan": {"O": {"3": 43, "4": 20}, "Sn": {"5": 6, "6": 15}, "Zn": {"4": 16, "5": 5}}, "structure_before_relaxing_made_from_the_r2scan_host": {"lattice_angstrom": [[10.931, -0.06, -0.038], [-0.057, 10.764, -0.009], [-0.039, -0.009, 11.216]], "positions_angstrom": {"O1": [8.85, 0.82, 0.41], "O2": [0.03, 9.98, 2.48], "O3": [3.78, 0.92, 6.0], "O4": [9.13, 6.54, 5.35], "O5": [6.94, 2.47, 2.72], "O6": [0.09, 7.4, 3.5], "O7": [7.5, 9.18, 10.05], "O8": [3.66, 3.14, 4.32], "O9": [6.67, 7.82, 4.94], "O10": [1.49, 5.23, 7.82], "O11": [2.49, 6.38, 4.69], "O12": [9.9, 8.09, 0.79], "O13": [5.19, 1.1, 9.05], "O14": [1.04, 8.43, 9.97], "O15": [1.39, 2.72, 6.97], "O16": [0.16, 9.62, 6.33], "O17": [8.4, 1.33, 8.66], "O18": [10.15, 7.43, 7.9], "O19": [6.67, 2.05, 6.4], "O20": [10.23, 5.59, 9.91], "O21": [7.55, 6.45, 10.49], "O22": [5.57, 5.61, 3.37], "O23": [9.93, 2.51, 2.31], "O24": [7.69, 4.59, 1.11], "O25": [5.06, 8.12, 0.39], "O26": [9.46, 3.15, 10.82], "O27": [7.79, 9.44, 2.19], "O28": [5.07, 5.14, 11.92], "O29": [5.25, 8.93, 8.5], "O30": [4.6, 8.67, 2.99], "O31": [5.09, 5.97, 9.47], "O32": [0.3, 4.28, 4.61], "O33": [3.5, 3.14, 10.13], "O34": [3.05, 5.8, 2.16], "O35": [7.09, 6.81, 7.83], "O36": [1.99, 7.91, 7.73], "O37": [4.65, 6.7, 6.61], "O38": [9.16, 1.73, 5.3], "O39": [0.8, 2.66, 9.71], "O40": [2.32, 9.14, 4.65], "O41": [3.38, 0.27, -0.01], "O42": [0.52, 0.4, 0.07], "O43": [6.07, 10.71, 4.37], "O44": [2.33, 0.14, 8.51], "O45": [4.39, 9.18, 6.18], "O46": [8.46, 4.35, 4.12], "O47": [1.25, 1.35, 3.98], "O48": [6.56, 2.66, 10.96], "O49": [4.16, 3.8, 7.36], "O50": [7.84, 9.45, 6.82], "O51": [10.45, 5.29, 1.55], "O52": [6.58, 4.74, 5.91], "O53": [3.79, 0.43, 2.8], "O54": [4.28, 2.77, 1.44], "O55": [10.21, 10.38, 8.95], "O56": [8.44, 6.71, 2.8], "O57": [9.21, 9.49, 4.53], "O58": [6.89, 4.1, 8.69], "O59": [9.34, 4.28, 7.21], "O60": [1.84, 5.34, 10.55], "O61": [5.78, 0.16, 0.94], "O62": [2.3, 8.64, 1.45], "O63": [1.64, 3.3, 1.23], "Sn64": [4.01, 10.29, 4.56], "Sn65": [5.57, 5.25, 7.63], "Sn66": [2.43, 3.54, 8.43], "Sn67": [6.09, 7.77, 9.91], "Sn68": [9.93, 1.39, 9.9], "Sn69": [8.26, 2.65, 1.21], "Sn70": [8.15, 3.34, 5.93], "Sn71": [9.49, 8.31, 6.16], "Sn72": [0.61, 9.2, 0.56], "Sn73": [0.19, 4.24, 11.27], "Sn74": [0.83, 6.62, 9.08], "Sn75": [0.87, 9.58, 8.2], "Sn76": [7.26, 6.0, 4.41], "Sn77": [6.1, 8.25, 6.81], "Sn78": [6.52, 4.71, 10.6], "Sn79": [9.45, 8.53, 2.76], "Sn80": [2.96, 7.67, 6.04], "Sn81": [4.05, 9.67, 1.27], "Sn82": [3.22, 4.43, 0.62], "Sn83": [4.84, 1.62, 10.95], "Sn84": [10.13, 5.52, 3.56], "Zn85": [8.95, 6.29, 0.67], "Zn86": [6.49, 8.99, 3.42], "Zn87": [2.28, 2.12, 5.45], "Zn88": [10.54, 2.41, 4.13], "Zn89": [4.13, 10.63, 7.94], "Zn90": [0.66, 10.25, 4.46], "Zn91": [7.51, 10.12, 0.45], "Zn92": [8.22, 10.15, 8.62], "Zn93": [5.88, 4.02, 2.28], "Zn94": [1.99, 7.36, 3.0], "Zn95": [-0.34, 0.94, 1.79], "Zn96": [8.82, 5.83, 8.37], "Zn97": [3.6, 5.01, 3.98], "Zn98": [4.89, 2.59, 5.84], "Zn99": [4.8, 6.81, 1.9], "Zn100": [5.79, 1.03, 2.75], "Zn101": [7.88, 0.27, 5.33], "Zn102": [1.96, 1.11, 10.2], "Zn103": [0.22, 4.29, 6.56], "Zn104": [2.72, 2.17, 2.69], "Mg105": [6.7, 2.13, 8.45]}}, "gap_in_hse06_ev": 2.66, "gap_in_r2scan_ev": 1.42, "levels": [{"charges": "+1/0", "above_valence_edge_in_hse06_ev": 0.5, "below_conduction_edge_in_hse06_ev": 2.16, "above_valence_edge_in_r2scan_ev": -0.12, "notes_on_hse06": ["Here the spin changes on the atoms beside the Mg, and hardly on the Mg itself."]}, {"charges": "0/−1", "above_valence_edge_in_hse06_ev": null, "below_conduction_edge_in_hse06_ev": null, "notes_on_hse06": ["Here there is no value, as a carrier is spread over the cell at charge −1."]}], "vertical_levels": [{"from_charge": "+1", "to_charge": "0", "above_valence_edge_in_hse06_ev": 2.14, "below_conduction_edge_in_hse06_ev": 0.52}], "states_in_hse06": [{"charge": "+1", "unpaired_electrons": 1, "carriers": "on or beside the defect", "lowest_of_the_charges_tried_at_fermi_levels": "below 0.50 eV", "formation_energy_in_r2scan_ev": -2.53, "correction_included_in_hse06_ev": 0.08, "bonds_of_the_added_Mg": "O at 1.94, O at 1.96, O at 2.02, O at 2.02, O at 2.25 Å", "atoms_with_most_spin": [{"atom": "O17", "spin": 0.7, "from_the_added_atom_angstrom": 2.0, "bonds": "Mg at 1.96, Zn at 2.04, Sn at 2.06 Å"}, {"atom": "O1", "spin": 0.29, "from_the_added_atom_angstrom": 3.6, "bonds": "Zn at 1.95, Sn at 2.06, Sn at 2.09 Å"}], "other_minima": [{"uncorrected_energy_over_this_in_hse06_ev": -0.34, "unpaired_electrons": 1, "carriers": "some trapped elsewhere in the film"}, {"uncorrected_energy_over_this_in_hse06_ev": 0.13, "unpaired_electrons": 1, "carriers": "some trapped elsewhere in the film"}, {"uncorrected_energy_over_this_in_hse06_ev": 0.17, "unpaired_electrons": 1}], "unpaired_electrons_tried_in_either_method": [1], "starts": {"HSE06": 4, "r²SCAN": 15}, "largest_force_ev_per_angstrom": 0.023, "relaxed_positions_of_atoms_that_moved_over_0.15_angstrom": {"O1": [8.63, 0.87, 0.03], "O5": [6.95, 2.41, 2.57], "O13": [5.04, 1.12, 9.06], "O16": [0.19, 9.63, 6.16], "O17": [8.27, 1.28, 8.93], "O18": [10.33, 7.73, 7.88], "O19": [6.69, 2.12, 6.58], "O23": [9.87, 2.3, 2.22], "O39": [0.89, 2.56, 9.6], "O44": [2.3, -0.02, 8.41], "O47": [1.26, 1.41, 3.81], "O48": [6.45, 2.68, 10.8], "O55": [10.24, 10.54, 8.76], "O60": [1.76, 5.45, 10.64], "Sn68": [10.09, 1.41, 9.89], "Sn73": [0.13, 4.39, 11.31], "Sn75": [0.8, 9.47, 8.08], "Zn85": [8.8, 6.33, 0.8], "Zn90": [0.8, 10.23, 4.36], "Zn92": [8.33, 10.02, 8.66], "Zn95": [0.37, 1.21, 1.87], "Zn96": [8.67, 5.52, 8.5], "Zn100": [5.97, 0.86, 2.7], "Zn102": [1.97, 0.94, 10.04], "Zn104": [2.98, 2.16, 2.8], "Mg105": [6.58, 2.21, 8.6]}}, {"charge": "0", "unpaired_electrons": 0, "lowest_of_the_charges_tried_at_fermi_levels": "above 0.50 eV", "formation_energy_in_r2scan_ev": -2.64, "bonds_of_the_added_Mg": "O at 1.89, O at 1.95, O at 2.03, O at 2.04, O at 2.35 Å", "unpaired_electrons_tried_in_either_method": [0], "starts": {"HSE06": 2, "r²SCAN": 9}, "largest_force_ev_per_angstrom": 0.006, "relaxed_positions_of_atoms_that_moved_over_0.15_angstrom": {"O18": [10.32, 7.67, 7.89], "O44": [2.29, 0.01, 8.46], "Sn75": [0.8, 9.47, 8.12], "Zn96": [8.68, 5.54, 8.47], "Zn102": [1.91, 0.97, 10.1]}}, {"charge": "−1", "unpaired_electrons": 1, "carriers": "some spread over the cell", "bonds_of_the_added_Mg": "O at 1.89, O at 1.94, O at 1.99, O at 2.04, O at 2.38 Å", "atoms_with_most_spin": [{"atom": "Sn66", "spin": 0.04, "from_the_added_atom_angstrom": 4.5, "bonds": "O at 1.97, O at 2.01, O at 2.04, O at 2.05, O at 2.27 Å"}], "unpaired_electrons_tried_in_either_method": [1], "starts": {"HSE06": 2, "r²SCAN": 11}, "largest_force_ev_per_angstrom": 0.012}]}